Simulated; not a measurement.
{"formula": "ZrO2", "space_group": "I4_1/amd", "property": "refractive index and optical absorption", "method": {"name": "r²SCAN by independent particles, moved to HSE06's gap, without excitons, local fields, phonons or spin–orbit coupling", "program": "dft", "known_error": "In our tests on 54 crystals with direct gaps over 1.2 eV, it missed the refractive index measured below the gap by 3% on average, while Abbe numbers were about a quarter too high, and absorption near the edge was often only half the measured."}, "notes": ["Coordinates of k are in the reciprocal axes of the conventional cell.", "The remaining notes are on the crystal's structure and ground state.", "The gap in r²SCAN is typically 20 to 30% too narrow, by our tests."], "structure": {"origin_choice": 2, "cell": {"a": 4.014, "c": 10.695}, "sites": [["Zr", "4a", 0, 0.75, 0.125], ["O", "8e", 0, 0.25, 0.0764]], "relaxed_in": "r²SCAN", "starting_structure": "a calculated one from the Alexandria database"}, "values": {"refractive_index_at_long_wavelengths": 1.96, "electronic_permittivity": 3.83, "refractive_index_at_589_nm": 1.99, "refractive_index_at_589_nm_by_polarisation": {"across c": 2.0, "along c": 1.98}, "birefringence_at_long_wavelengths": 0.019, "birefringence_at_589_nm": 0.024, "abbe_number": 39, "onset_of_direct_absorption_at_1_per_μm_eV": 5.78, "onset_above_band_gap_eV": 0.23, "onset_of_direct_absorption_at_10_per_μm_eV": 6.07, "direct_absorption_at_589_nm_per_μm": 0, "efficiency_of_an_ideal_solar_cell_0.5_μm_thick_by_direct_absorption_percent": 0.0}, "measured": ["Measured on ZrO2 (tetragonal, P42/nmc): electronic permittivity 4.9 (orientation average).", "Measured on ZrO2 (phase not stated): electronic permittivity 4.8 (refractive index squared).", "Measured on ZrO2 (cubic, Fm-3m): refractive index 2.1503 (at 643.847 nm, 298 K, yttria-stabilised cubic zirconia).", "Measured on ZrO2 (phase not stated): refractive index 2.13.", "Measured on ZrO2 (phase not stated): refractive index 2.15.", "Measured on ZrO2 (cubic, Fm-3m): refractive index 2.15 (single crystal, at 589 nm).", "Measured on ZrO2 (phase not stated): refractive index 2.2 (mean index).", "Measured on ZrO2 (phase not stated): refractive index 2.19.", "Measured on ZrO2 (cubic, Fm-3m): refractive index 2.16.", "Measured on ZrO2 (baddeleyite, P21/c): size of the birefringence 0.07 (single crystal, at 589 nm).", "Measured on ZrO2 (baddeleyite, P21/c): size of the birefringence 0.07 (greatest minus least index)."], "ground_state": {"method": "r²SCAN", "program": "dft", "energy_above_hull_meV_per_atom": 48, "magnetic_order": "none"}, "notes_on_the_results": {"notes": ["Every transition is moved up by 1.07 eV, which makes the least direct gap 5.78 eV, as in HSE06. The band gap in HSE06 is 5.55 eV, and without phonons nothing is absorbed between the two.", "The transition across r²SCAN's least direct gap, at a point near k = (0, 0, 0.41), is allowed: its Kane energy 2|p|²/m is 2.59 eV, as a mean over polarisations (3.9 across c and 0.00 along c). That is summed over the 2 transitions within about 0.03 eV of the lowest.", "Some polarisation reaches 1 per μm at 5.78 eV, and at 6.61 eV all of them do, a spread of 0.82 eV. By axis, it is first reached at 5.78 eV across c and 6.61 eV along c.", "Up to 13 eV, the mean ε₂, smoothed by 0.1 eV, has peaks of 6.5 at 7.3 eV, 6.2 at 8.3 eV, 5.5 at 10.8 eV and 5.1 at 11.5 eV.", "The onsets share the error of HSE06's gap. In our tests on crystals other than halides to which it gave 4 to 6 eV, HSE06 missed 14 measured band gaps by 0.4 eV on average, nearly always too narrow, and 28 edges of absorption by as much, either way.", "The remaining notes are on the crystal's structure and ground state.", "The crystal lies 48 meV per atom above another structure of this formula, a measured one (COD 2300296) in space group P2_1/c."]}, "run_times": {"this_property": ["HSE06 single point with band energies (6 atoms, 75 k-points, bands at 7 k-points): 6 s on 16 vCPUs (Intel Xeon).", "r²SCAN single point with independent-particle optics (6 atoms, 200 k-points, 100-point k-mesh for the optics, 54 bands, k·p interpolation between the k-points): 19 s on 4 vCPUs (Intel Xeon).", "r²SCAN single point with independent-particle optics (6 atoms, 200 k-points, 1 k-point for the optics, 23 empty bands): 6 s on 4 vCPUs (Intel Xeon).", "Together these used 3.3 vCPU-minutes."]}}